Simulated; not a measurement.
{"formula": "NaNiO2", "space_group": "C2/m", "property": "Bader charges", "method": {"name": "r²SCAN+U (U = 2.4 eV on Ni), with Bader's analysis of the density", "program": "our DFT code", "known_error": "In our tests on over 100 crystals, our DFT code's and VASP's mean charges of an element differed by 0.01 e in the median, and by about 0.3 e at most, in perchlorates, where our DFT code's match a calculation with all the electrons."}, "notes": ["A Bader charge is not an oxidation state: in a salt it's usually smaller, and in an alloy it also counts how the atoms share the space.", "Our own script averages the atoms' charges, and gives any maximum of the density on a bond between two like atoms of a non-metal or metalloid to those atoms.", "The remaining notes are on the crystal's structure and ground state.", "In our tests on oxides, the gap in r²SCAN with a U missed measured ones by 0.5 eV on average, and was about as often too wide as too narrow.", "r²SCAN+U can choose the wrong magnetic order, or give one to a crystal that really has none."], "values": {"mean_charges_e": {"Na": 0.86, "Ni": 1.43, "O": -1.14}, "mean_basin_volumes_Å3": {"Na": 7.4, "Ni": 7.8, "O": 12.1}}, "structure": {"cell": {"a": 5.338, "b": 2.831, "c": 5.572, "beta": 110.92}, "sites": [["Na", "2a", 0, 0, 0], ["Ni", "2d", 0, 0.5, 0.5], ["O", "4i", 0.2136, 0, 0.6975]], "relaxed_in": "r²SCAN+U (U = 2.4 eV on Ni)", "starting_structure": "a measured one from the Crystallography Open Database"}, "ground_state": {"method": "r²SCAN+U", "program": "our DFT code", "energy_above_hull_meV_per_atom": 0, "magnetic_order": "antiferromagnetic"}, "run_times": {"this_property": ["Our DFT code, r²SCAN+U single point with Bader charges (8 atoms, 490 k-points, spin-polarised): 13 s on 16 vCPUs (AMD EPYC)."]}}